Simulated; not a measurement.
{"formula": "GdNbO4", "space_group": "C2/c", "property": "Bader charges", "method": {"name": "r²SCAN, with Bader's analysis of the density", "program": "our DFT code", "known_error": "In our tests on over 100 crystals, our DFT code's and VASP's mean charges of an element differed by 0.01 e in the median, and by about 0.3 e at most, in perchlorates, where our DFT code's match a calculation with all the electrons."}, "notes": ["Sites are numbered by element in the order of the structure's list, and are given only where an element's atoms differ by 0.05 e or more.", "A Bader charge is not an oxidation state: in a salt it's usually smaller, and in an alloy it also counts how the atoms share the space.", "Our own script averages the atoms' charges, and gives any maximum of the density on a bond between two like atoms of a non-metal or metalloid to those atoms.", "The remaining notes are on the crystal's structure and ground state.", "In a wide-gap oxide of Ti, V, Nb, Ta, Mo or W, the gap in r²SCAN is typically 0 to 15% below the measured edge of absorption, by our tests.", "r²SCAN can choose the wrong magnetic order, or give one to a crystal that really has none."], "structure": {"cell": {"a": 7.151, "b": 11.12, "c": 5.127, "beta": 131.62}, "sites": [["Gd", "4e", 0, 0.1286, 0.25], ["Nb", "4e", 0, 0.6072, 0.25], ["O", "8f", 0.1571, 0.2909, 0.6611], ["O", "8f", 0.2444, 0.4674, 0.1968]], "relaxed_in": "r²SCAN", "starting_structure": "a calculated one from the Materials Project"}, "values": {"mean_charges_e": {"Gd": 2.24, "Nb": 2.79, "O": -1.26}, "charges_of_unlike_sites_e": {"O1": -1.23, "O2": -1.29}, "mean_basin_volumes_Å3": {"Gd": 13.8, "Nb": 9.7, "O": 13.2}}, "ground_state": {"method": "r²SCAN", "program": "our DFT code", "energy_above_hull_meV_per_atom": 0, "magnetic_order": "antiferromagnetic"}, "run_times": {"this_property": ["Our DFT code, r²SCAN single point with Bader charges (12 atoms, 256 k-points, spin-polarised): 28 s on 16 vCPUs (AMD EPYC)."]}}